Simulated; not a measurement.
{"formula": "C11H20AuClN4O", "space_group": "P-1", "property": "effective masses", "method": {"name": "r²SCAN+rVV10 without spin–orbit coupling or phonons, as the bare bands' conductivity masses, averaged over each edge's carriers at 300 K", "program": "The DFT code and BoltzTraP2 26.3.1", "known_error": "We have no test on crystals of molecules, whose masses depend strongly on the functional, and whose real carriers often hop as small polarons."}, "notes": ["A carrier's mass is the harmonic mean over directions.", "The distance to the next band is the least at one k-point, among the states within 0.1 eV of the edge.", "Spin–orbit coupling on its heavy atoms can change the masses markedly.", "Values are capped at 50 mₑ. A heavier mass is only rough, and the interpolation's noise can make it far too light.", "Coordinates of k are in the reciprocal axes of the conventional cell.", "The remaining notes are on the crystal's structure and ground state.", "In a crystal of molecules, the gap in r²SCAN+rVV10 was typically 35 to 45% narrower than by G₀W₀ in our tests."], "structure": {"cell": {"a": 7.303, "b": 9.806, "c": 10.608, "alpha": 112.72, "beta": 90.05, "gamma": 98.42}, "sites": [["N", "2i", 0.1452, 0.2951, 0.1574], ["N", "2i", 0.2073, 0.168, 0.2727], ["N", "2i", 0.2857, 0.8291, 0.6617], ["N", "2i", 0.3412, 0.6999, 0.7762], ["H", "2i", -0.0115, 0.2614, 0.979], ["H", "2i", 0.0631, 0.4828, 0.3205], ["H", "2i", 0.0811, 0.4512, 0.0838], ["H", "2i", 0.1409, 0.3159, 0.4714], ["H", "2i", 0.1405, 0.9667, 0.3037], ["H", "2i", 0.1395, 0.9006, 0.5361], ["H", "2i", 0.1829, 0.0294, 0.7105], ["H", "2i", 0.2263, 0.3261, 0.9793], ["H", "2i", 0.2648, 0.5497, 0.8695], ["H", "2i", 0.3236, 0.1012, 0.4138], ["H", "2i", 0.3288, 0.6725, 0.461], ["H", "2i", 0.342, 0.7409, 0.9822], ["H", "2i", 0.3186, 0.2946, 0.6858], ["H", "2i", 0.3605, -0.0036, 0.239], ["H", "2i", 0.3219, 0.7136, 0.2152], ["H", "2i", 0.3648, 1.0053, 0.5973], ["H", "2i", 0.3973, 0.5032, 0.6109], ["H", "2i", 0.4624, 0.2042, 0.8238], ["H", "2i", 0.4765, 0.5983, 0.113], ["H", "2i", 0.5048, 0.6273, 0.8907], ["Au", "2i", 0.2546, 0.0015, 0.9681], ["C", "2i", 0.1123, 0.3767, 0.2914], ["C", "2i", 0.1083, 0.3361, 0.0431], ["C", "2i", 0.1515, 0.296, 0.3643], ["C", "2i", 0.203, 0.1654, 0.1442], ["C", "2i", 0.2404, 0.9483, 0.624], ["C", "2i", 0.2603, 0.0504, 0.3096], ["C", "2i", 0.2959, 0.834, 0.7908], ["C", "2i", 0.3245, 0.6951, 0.5685], ["C", "2i", 0.36, 0.6133, 0.6411], ["C", "2i", 0.3643, 0.6509, 0.8868], ["C", "2i", 0.4682, 0.7029, 0.2012], ["O", "2i", 0.4534, 0.2965, 0.6769], ["Cl", "2i", 0.04, 0.2953, 0.7038]], "relaxed_in": "r²SCAN+rVV10", "starting_structure": "a measured one from the Crystallography Open Database"}, "values": {"electron_mass_mₑ": 1.5, "electron_masses_by_direction_mₑ": {"along a": 0.55, "at 8° from [011]": 7.2, "at 8° from [01−1]": "over 50"}, "electron_density_of_states_mass_mₑ": 3.6, "effective_density_of_conduction_states_at_300_K_per_cm3": 1.7e+20, "conduction_bottom_at": "zone-boundary point k = (0, 0.5, 0)", "distance_to_the_next_conduction_band_eV": 0.93, "hole_mass_mₑ": 2.9, "hole_masses_by_direction_mₑ": {"along [011]": 1.1, "normal to the bc plane": 11, "at 5° from [01−1]": "over 50"}, "hole_density_of_states_mass_mₑ": 5.1, "effective_density_of_valence_states_at_300_K_per_cm3": 2.9e+20, "valence_top_at": "zone-boundary point k = (0.5, −0.5, 0)", "distance_to_the_next_valence_band_eV": 0.11}, "ground_state": {"method": "r²SCAN+rVV10", "program": "dft", "energy_above_hull_meV_per_atom": 187, "magnetic_order": "none"}, "notes_on_the_results": {"notes": ["Electrons, whose edge lies at the zone-boundary point k = (0, 0.5, 0): 0.55 mₑ along a, 7.20 at 8° from [011] and 850 at 8° from [01−1], with a harmonic mean of 1.54. Their density-of-states mass, with all bands and valleys, is 3.58 mₑ. At the edge's own wavevector, the next band lies 1.02 eV higher. Among the states within 0.1 eV of the edge, that vertical distance falls to about 0.93 eV.", "Holes, whose edge lies at the zone-boundary point k = (0.5, −0.5, 0): 1.08 mₑ along [011], 10.6 normal to the bc plane and 84 at 5° from [01−1], with a harmonic mean of 2.92. Their density-of-states mass, with all bands and valleys, is 5.07 mₑ. At the edge's own wavevector, the next band lies 0.26 eV lower. Among the states within 0.1 eV of the edge, that vertical distance falls to about 0.11 eV."]}, "run_times": {"this_property": ["r²SCAN+rVV10 single point with band energies, 5 runs (76 atoms, 18 k-points): from 19 s (bands at 42 k-points) to 60 s (bands at 320 k-points) on 16 vCPUs (AMD EPYC), summing to 3.5 min.", "BoltzTraP2, band interpolation and Boltzmann transport (76 atoms, 4 bands, 558 irreducible k-points): 4 s on 4 vCPUs (Intel Xeon).", "Together these used 55 vCPU-minutes."]}}